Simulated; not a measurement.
{"formula": "InGaN2", "space_group": "I-42d", "property": "thermal expansion", "method": {"name": "the quasi-harmonic approximation to first order (Grüneisen's relation), by finite displacements in r²SCAN", "program": "The DFT code for the forces and stresses, with our own scripts for the phonons and their sums", "known_error": "In our test of r²SCAN on 31 insulators without moments, mostly simple and all bonded in three dimensions, the mean coefficient near 300 K was typically 9% from the measured one, and nine in ten were within 20%, while the seven whose axes were compared, all uniaxial, were typically 1 × 10⁻⁶/K off along an axis and 4 at worst, which a crystal that expands more may exceed."}, "notes": ["The phonons are frozen waves at 3 special wavevectors, in supercells of up to 32 atoms, with the crystal pulled and pushed by up to 0.8%.", "The modes and the stiffness are kept as at 0 K, so above 300 K a real crystal's coefficient usually rises further than these do.", "The full quasi-harmonic approximation, which lets the crystal soften as it swells and here, as a simplification, takes each frequency as a straight line in the strain, tends to overshoot in insulators.", "The listed modes are at the volume of 0 K, and their Grüneisen parameters are for pressure from all sides. A single mode's is less sure than a group's, above all at a low frequency.", "Left out are defects, melting and other changes of phase, and any anharmonicity beyond the modes' shift with strain.", "A mean coefficient is over the directions, and at one temperature unless a range is named. The bulk moduli are Reuss's bound. Those at 0 and 300 K are the static lattice's at those temperatures' volumes, so they have only the softening that comes from swelling. The modes are grouped by frequency, and their Grüneisen parameters are weighted by heat capacity. Those, the thermal pressures and any compliances are at the volume of 0 K with zero-point motion, and the mean coefficient is the thermal pressure over three times the modulus there.", "Wavevectors q are in the reciprocal axes of the conventional cell."], "caution": "Some of these results are doubtful; see the notes after them.", "values": {"mean_linear_expansion_at_300_K_1e-6_per_K": 3.9, "expansion_by_axis_at_300_K_1e-6_per_K": {"a": 3.8, "b": 3.8, "c": 4.2}, "thermal_pressure_by_axis_at_300_K_MPa_per_K": {"a": 1.9, "b": 1.9, "c": 1.9}, "compliances_at_0_K_per_TPa": {"S11 + S12": 5.25, "S13": -3.31, "S33": 8.9}, "mean_linear_expansion_by_temperature_1e-6_per_K": {"100 K": null, "200 K": 2.6, "300 K": 3.9, "400 K": 4.7, "500 K": 5.2, "700 K": 5.6, "1000 K": 5.9, "1300 K": 6.0}, "mean_linear_expansion_from_300_to_1000_K_1e-6_per_K": 5.4, "fully_quasi_harmonic_expansion_at_300_K_1e-6_per_K": 4.0, "mean_gruneisen_parameter_at_300_K": 0.83, "mean_frequency_by_half_of_the_modes_cm-1": {"lower": 172, "upper": 571}, "gruneisen_parameter_by_half_of_the_modes": {"lower": 0.5, "upper": 1.4}, "part_of_mean_expansion_by_half_of_the_modes_1e-6_per_K": {"lower": 1.4, "upper": 2.6}, "thermal_pressure_at_300_K_MPa_per_K": 1.9, "zero_point_swelling_percent_of_volume": 0.64, "volume_at_300_K_Å3_per_atom": 13.43, "density_at_300_K_g_per_cm3": 6.57, "static_bulk_modulus_GPa": 166, "bulk_modulus_at_0_K_GPa": 162, "bulk_modulus_at_300_K_GPa": 161, "heat_capacity_at_constant_pressure_at_300_K_J_per_K_mol_atoms": 18.7, "specific_heat_at_300_K_J_per_g_K": 0.352, "calculated_wavevectors": [{"at": "q = (1/4, 1/4, 1/2)", "percent_of_zone": 50.0, "modes_as_cm-1_and_gruneisen_parameter": [[77, -0.5], [80, -0.3], [119, -0.2], [128, 0.1], [145, 0.2], [160, 0.6], [176, 0.63], [186, 0.52], [202, 1.04], [256, 1.1], [263, 1.14], [269, 1.17], [493, 1.4], [500, 1.42], [518, 1.42], [529, 1.47], [550, 1.58], [552, 1.47], [581, 1.56], [587, 1.44], [617, 1.42], [621, 1.34], [645, 1.44], [658, 1.37]]}, {"at": "q = (1/4, 1/4, 0)", "percent_of_zone": 25.0, "modes_as_cm-1_and_gruneisen_parameter": [[64, -0.4], [92, 0.4], [121, -0.1], [130, 0.0], [142, 0.8], [156, 0.7], [161, 0.4], [182, 0.72], [207, 0.62], [250, 1.12], [265, 1.14], [278, 1.18], [498, 1.43], [501, 1.31], [515, 1.44], [527, 1.56], [548, 1.35], [555, 1.59], [580, 1.55], [600, 1.38], [616, 1.46], [627, 1.4], [640, 1.47], [656, 1.35]]}, {"at": "q = (1/4, 1/4, 1)", "percent_of_zone": 25.0, "modes_as_cm-1_and_gruneisen_parameter": [[106, -0.1], [106, -0.1], [112, 0.1], [112, 0.1], [147, 0.3], [147, 0.3], [173, 0.41], [173, 0.41], [238, 1.12], [238, 1.12], [264, 1.15], [264, 1.15], [505, 1.36], [505, 1.36], [520, 1.47], [520, 1.47], [557, 1.47], [557, 1.47], [575, 1.61], [575, 1.61], [617, 1.34], [617, 1.34], [654, 1.4], [654, 1.4]]}]}, "structure": {"cell": {"a": 4.771, "c": 9.364}, "sites": [["In", "4a", 0, 0, 0], ["Ga", "4b", 0, 0, 0.5], ["N", "8d", 0.2863, 0.25, 0.125]], "relaxed_in": "r²SCAN", "starting_structure": "a calculated one from the Alexandria database"}, "ground_state": {"method": "r²SCAN", "program": "dft", "energy_above_hull_meV_per_atom": 33, "magnetic_order": "none"}, "notes_on_the_results": {"notes": ["As a check, a set that samples the zone more coarsely (3 special wavevectors, in supercells of up to 16 atoms) gives a mean coefficient of 3.9 × 10⁻⁶/K and a mean Grüneisen parameter of 0.83, both at 300 K. Along an axis the two sets' coefficients differ by up to 0.3 × 10⁻⁶/K. Both sets were chosen by the learned potentials PET-OMAD and PET-MAD, which give 5.2 and 4.0 × 10⁻⁶/K for the mean coefficient at 300 K, on structures that the potentials relaxed and DFT didn't.", "At 100 K these wavevectors give a mean coefficient of 0.7 × 10⁻⁶/K, which may be far off and isn't counted as a result, since they stand poorly for the lowest modes.", "In the coarser set of wavevectors, the Grüneisen parameters of the groups of modes differ by up to 0.01, and their mean frequencies by up to 1%.", "Modes with a negative Grüneisen parameter cancel 4% of what the rest adds to the mean coefficient. In the coarser set that share is 5%.", "In DFT the crystal has no imaginary mode at the wavevectors that were calculated for these numbers, near the volume that zero-point motion gives it. It is stable throughout the zone in the learned potentials PET-OMAD, PET-MAD and PET-OMat, on structures that the potentials relaxed and DFT didn't.", "A separate calculation of its harmonic spectrum, by frozen waves, found no imaginary mode at its own wavevectors.", "The remaining notes are on the crystal's structure and ground state.", "At its size, the gap in r²SCAN is typically 20 to 40% too narrow, by our tests, and can be under half the real one."]}, "run_times": {"this_property": ["The learned potential PET-OMAD, relaxation, and quasi-harmonic phonons in supercells (8-atom unit cell): 2.4 min on 4 vCPUs (AMD EPYC).", "The learned potential PET-MAD, relaxation, and quasi-harmonic phonons in supercells (8-atom unit cell): 2.8 min on 4 vCPUs (AMD EPYC).", "The learned potential PET-OMat, relaxation, and quasi-harmonic phonons in supercells (8-atom unit cell): 2.5 min on 4 vCPUs (AMD EPYC).", "r²SCAN single point, 12 runs (8 atoms, 432 k-points): 10 to 16 s each on 4 vCPUs, summing to 2.6 min.", "r²SCAN single point, 188 runs: from 11 s (16 atoms, 216 k-points) to 71 s (32 atoms, 140 k-points) on 16 vCPUs, summing to 88 min.", "Together these used 24 vCPU-hours."]}}